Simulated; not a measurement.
{"formula": "Cs2SnCl6", "space_group": "Fm-3m", "property": "effective masses", "method": {"name": "r²SCAN+rVV10 without spin–orbit coupling or phonons, as the bare bands' conductivity masses, averaged over each edge's carriers at 300 K", "program": "The DFT code and BoltzTraP2 26.3.1", "known_error": "In our tests against HSE06 with spin–orbit coupling, r²SCAN's mean masses were 8% off for the electrons of 12 semiconductors and 13% off for the holes of nine, which were mostly too light."}, "notes": ["The distance to the next band is the least at one k-point, among the states within 0.1 eV of the edge.", "Spin–orbit coupling on its heavy atoms can change the masses markedly.", "Spin–orbit coupling splits a degenerate valence top, and in our tests on nine cubic crystals made the holes' density-of-states mass 1.8 times lighter.", "The remaining notes are on the crystal's structure and ground state.", "The gap of a halide in r²SCAN+rVV10 is typically 25 to 35% too narrow, by our tests."], "structure": {"cell": {"a": 10.284}, "sites": [["Cs", "8c", 0.25, 0.25, 0.25], ["Sn", "4a", 0, 0, 0], ["Cl", "24e", 0.2384, 0, 0]], "relaxed_in": "r²SCAN+rVV10", "starting_structure": "a measured one from the Crystallography Open Database"}, "values": {"electron_mass_mₑ": 0.57, "electron_density_of_states_mass_mₑ": 0.55, "effective_density_of_conduction_states_at_300_K_per_cm3": 1e+19, "conduction_bottom_at": "Γ", "distance_to_the_next_conduction_band_eV": 3.83, "hole_mass_mₑ": 2.5, "hole_density_of_states_mass_mₑ": 8.7, "effective_density_of_valence_states_at_300_K_per_cm3": 6.5e+20, "valence_top_at": "Γ", "distance_to_the_next_valence_band_eV": 0.0}, "ground_state": {"method": "r²SCAN+rVV10", "program": "dft", "energy_above_hull_meV_per_atom": 0, "magnetic_order": "none"}, "notes_on_the_results": {"notes": ["Three bands meet at the valence top."]}, "run_times": {"this_property": ["r²SCAN+rVV10 single point with band energies, 2 runs (9 atoms, 4×4×4 k-mesh): 7 s (bands at 3 k-points) and 9 s (bands at 16 k-points) on 4 vCPUs (AMD EPYC).", "r²SCAN+rVV10 single point with band energies, 4 runs (9 atoms, 4×4×4 k-mesh): from 7 s (bands at 84 k-points) to 11 s (bands at 320 k-points) on 16 vCPUs (AMD EPYC), summing to 38 s.", "BoltzTraP2, band interpolation and Boltzmann transport (9 atoms, 7 bands, 220 irreducible k-points): 13 s on 4 vCPUs (AMD EPYC).", "Together these used 12 vCPU-minutes."]}}